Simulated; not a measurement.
{"formula": "Ge8Se7S", "space_group": "P-1", "property": "point defect", "of": {"defect": "F on Se's site", "site": ["Se", "2i", 0.0305, 0.5211, 0.1459]}, "method": {"name": "HSE06 supercell at one k-point, with the atoms relaxed from where r²SCAN+rVV10 left them after a search in PBEsol, and corrected for its size, with r²SCAN+rVV10's changes of energy in a larger supercell of 192 atoms", "program": "VASP 6.6.1, with our DFT code for the band gap and the permittivities, and pydefect 0.10.1 for the correction", "known_error": "Twenty donors' levels were 0.13 eV from measured ones on average, but the eight deeper than 0.1 eV were 0.3 off and the worst 1.2; those tests had no larger supercell and no relaxation in the hybrid."}, "notes": ["Only the nearest neighbours are listed, so longer bonds may be left out. An element's sites are numbered in the order in which the structure lists them."], "caution": "The crystal's structure or ground state is in some doubt; see the notes after the results.", "values": {"host_band_gap_eV": 1.42, "stable_charges": [1, -1], "transition_levels": [{"charges": "+1/-1", "above_valence_band_eV": 0.92, "below_conduction_band_eV": 0.5}]}, "structure": {"cell": {"a": 8.805, "b": 8.805, "c": 11.539, "alpha": 73.81, "beta": 73.65, "gamma": 62.17}, "sites": [["Ge", "2i", 0.088, 0.2162, 0.1227], ["Ge", "2i", 0.0898, 0.4721, 0.6256], ["Ge", "2i", 0.1533, 0.0244, 0.8768], ["Ge", "2i", 0.1587, 0.7781, 0.3762], ["Ge", "2i", 0.3332, 0.7267, 0.6297], ["Ge", "2i", 0.3495, 0.4641, 0.1214], ["Ge", "2i", 0.4004, 0.2845, 0.8785], ["Ge", "2i", 0.409, 0.0274, 0.3754], ["Se", "2i", 0.0305, 0.5211, 0.1459], ["Se", "2i", 0.1023, 0.0964, 0.3512], ["Se", "2i", 0.1471, 0.1537, 0.6481], ["Se", "2i", 0.2808, 0.7701, 0.1469], ["Se", "2i", 0.358, 0.3437, 0.3496], ["Se", "2i", 0.3936, 0.4076, 0.6505], ["Se", "2i", 0.4698, 0.9778, 0.8529], ["S", "2i", 0.2156, 0.7361, 0.8467]], "relaxed_in": "r²SCAN+rVV10", "starting_structure": "an ordered model of a disordered alloy, made by putting other elements into a structure from the Materials Project or the Crystallography Open Database and relaxing it with the learned potential PET-OMat"}, "ground_state": {"method": "r²SCAN+rVV10", "program": "our DFT code", "energy_above_hull_meV_per_atom": 30, "magnetic_order": "none"}, "notes_on_the_results": {"notes": ["Charges from +1 to −1 were calculated, in a supercell of 96 atoms whose images lie 12.4 Å apart. There, at one mean-value k-point, away from Γ, VASP relaxed 40 defect structures with PBEsol, and then, with r²SCAN+rVV10, the best at each charge that the defect held. A relaxation stops, often at its first step in the second functional, once it is predicted to gain under 4 meV more in the first or 8 meV in the second, and that gain is counted. One that runs out of steps may have up to 50 meV left. The size correction (after Kumagai and Oba) uses a static permittivity of 17 to 22 by axis. Each of three sites of Se had its own search through the charges. The numbers here are for the site Se1, on which the defect costs least in r²SCAN+rVV10, to within 0.05 eV, at a charge of −1. Of the seven sites that Se has, only three were calculated.", "VASP then relaxed the perfect cell and three of the defect's structures in HSE06, on the same lattice but without dispersion forces. The perfect cell's atoms moved by up to 0.02 Å, which gained 0.02 eV, and the defect's structures were given the same moves beforehand. The valence-band top is the perfect cell's highest level, moved by r²SCAN's step from its k-point to the true top. The gap of 1.42 eV is HSE06's by our DFT code on r²SCAN's structure, plus the 0.01 eV by which relaxing widened it at the cell's k-point.", "With r²SCAN+rVV10, VASP also relaxed the states that are stable or nearly so in a larger supercell, of 192 atoms whose images lie 16.4 Å apart, and corrected them likewise. That changed their energies by −0.02 eV at +1, −0.01 eV at 0 and −0.02 eV at −1. HSE06 wasn't run in that cell, and its energies at those charges are given the same changes.", "As the Fermi level rises through the gap, the defect's charge goes from +1 to −1. (+1/−1) lies 0.92 eV above the valence-band top and 0.50 eV below the conduction-band bottom. It takes more than one electron at once (negative U), and there the charge 0 lies 0.24 eV higher.", "Counting from the valence-band top, the study from r²SCAN+rVV10's energies, in HSE06's gap of 1.41 eV on r²SCAN's structure, has (+1/−1) at 0.80 eV.", "At a charge of +1, it has 2 Ge at 2.01 to 2.14 Å, where Se had 3 Ge at 2.55 Å (of which 1 Ge is now 3.64 Å away), and lies 0.8 Å off the site, and one Ge atom has moved 0.8 Å away from the defect's site. At a charge of −1, it has 2 Ge at 1.85 to 2.64 Å, where Se had 3 Ge at 2.55 Å (of which 1 Ge is now 3.12 Å away), and lies 1.0 Å off the site, and one Ge atom has moved 0.9 Å towards the defect's site.", "The defect's own relaxation in HSE06 gained 0.02 eV at +1, 0.03 eV at 0 and 0.03 eV at −1.", "The following capture's numbers are only for information, and aren't settled, since one of its two states isn't counted as stable. At a charge of 0 the defect can capture an electron from the conduction-band bottom, which frees 0.73 eV. The atoms then move, by 3.1 amu^½ Å in mass-weighted distance, and give 0.21 eV to phonons, so the emission peaks at 0.53 eV. Of that relaxation, 0.05 eV is the correction for the cell's size, mostly for the ions' polarisation beyond it. The motion and its forces are only those within the cell. By the forces that set off that motion, the phonons' mean energy is 22 meV, and so the Huang–Rhys factor is 9.4. That makes the band 0.16 eV wide at half its height in the cold, and 0.25 eV at 300 K. The two states' parabolas cross 0.34 eV up, which is the classical barrier to capture without light. Any error in HSE06's gap passes into these energies. This capture is at the level (0/−1), 0.69 eV above the valence-band top and 0.73 eV below the conduction-band bottom. That isn't among the levels above, since the state at a charge of 0 misses being stable by 0.24 eV where it comes nearest. In that state, with one unpaired electron and 67% of the atoms' spin on two Ge, it has 2 Ge at 1.86 to 2.67 Å, where Se had 3 Ge at 2.55 Å (of which 1 Ge is now 3.03 Å away), and lies 0.9 Å off the site, and one Ge atom has moved 0.9 Å towards the defect's site.", "The levels on the other sites are only for information, and are from r²SCAN+rVV10's energies in the first supercell, counted from HSE06's valence-band top. On Se6 it costs 0.06 eV less in mid-gap, and has (+1/−1) at 1.06 eV. On Se2 it costs 0.04 eV less in mid-gap, and has (+1/−1) at 0.86 eV.", "The remaining notes are on the crystal's structure and ground state.", "At its size, the gap in r²SCAN+rVV10 is typically 20 to 40% too narrow, by our tests, and can be under half the real one."]}, "run_times": {"this_property": ["Our DFT code, r²SCAN single point, 2 runs (32 atoms): 56 s (18 k-points) and 95 s (60 k-points) on 4 vCPUs (Intel Xeon).", "Our DFT code, r²SCAN single point with band energies (32 atoms, 18 k-points, bands at 68 k-points): 4 s on one H100 GPU.", "Our DFT code, r²SCAN single point with band energies, 2 runs (32 atoms): 54 s (32 k-points, bands at 4 k-points) and 77 s (18 k-points, bands at 52 k-points) on 4 vCPUs (Intel Xeon 6975P-C).", "Our DFT code, HSE06 single point with band energies (32 atoms, 12 k-points, bands at 9 k-points): 14 min on 32 vCPUs (Intel Xeon).", "Our DFT code, r²SCAN DFPT Γ-point phonons, permittivity and Born charges with their ground state (32 atoms, 48 k-points, 100-point k-mesh for the density and further k-points of its own for the field's response): 9.6 min on 32 vCPUs (AMD EPYC).", "pydefect, finite-size charge corrections, 43 runs: 2 to 4 s each on 4 vCPUs, summing to 1.9 min.", "Its runs, timed or not, include those on the perfect crystal, and the semilocal search for the defect's structures."]}}